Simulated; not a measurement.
{"formula": "Li2RaMnV2O8", "space_group": "P-3", "property": "magnetic ground state among collinear orders", "method": {"name": "r²SCAN+U (U = 1.7 eV on Mn and 1 eV on V)", "program": "dft", "known_error": "On oxides and halides with a U in our tests, it told rightly whether a magnet has a net moment or is an antiferromagnet in 158 of 184, missed measured ordered moments by 0.3 μB on average, and gave an order to 10 of 11 that really have none."}, "notes": ["The moments are spins alone, and a site's is that within a sphere whose radius is about 0.4 of its atom's shortest bond.", "The values with spin–orbit coupling rest on a further run, with no atom moved and the spins started along c. All the others leave it out.", "Nearly all the compounds of Ra from which the hull is built are copies of like elements' compounds, so a missing competing phase is likelier than usual.", "In our tests on oxides of divalent Mn or Ni, the gap in r²SCAN with a U was mostly too narrow, by up to 1.8 eV.", "The nearest spins form triangles, whose three spins can't all be opposed. So a non-collinear order, which this search leaves out, may be lower."], "caution": "Some of these results are doubtful; see the notes after them.", "values": {"magnetic_order": "antiferromagnetic", "kind_of_order_is_decided_in_this_method": false, "net_moment_μB_per_formula_unit": 0.0, "site_moments_μB": {"Mn": [4.24, -4.24]}, "with_spin_orbit": {"sizes_of_spin_moments_μB": {"Mn": 4.24}}, "without_it_on_the_same_k_points": {"sizes_of_spin_moments_μB": {"Mn": 4.24}}, "list_of_orders": [{"order": "the ground state's order (spins opposed in 2/3 of the Mn–Mn pairs at 5.29 Å and none at 7.35 Å)", "energy_meV_per_magnetic_atom": -0.4}, {"order": "spins opposed in 2/3 of the Mn–Mn pairs at 5.29 Å and all at 7.35 Å", "energy_meV_per_magnetic_atom": -0.4}, {"order": "spins opposed in none of the Mn–Mn pairs at 5.29 Å and all at 7.35 Å", "energy_meV_per_magnetic_atom": 0.0}, {"order": "parallel spins", "energy_meV_per_magnetic_atom": 0}]}, "structure": {"cell": {"a": 5.295, "c": 7.346}, "sites": [["Li", "2d", "1/3", "2/3", 0.2618], ["Ra", "1a", 0, 0, 0], ["Mn", "1b", 0, 0, 0.5], ["V", "2d", "1/3", "2/3", 0.7483], ["O", "2d", "1/3", "2/3", 0.9793], ["O", "6g", 0.0351, 0.3426, 0.6809]], "relaxed_in": "r²SCAN+U (U = 1.7 eV on Mn and 1 eV on V)", "starting_structure": "a guess, made by putting other elements into another crystal's structure, with its cell estimated from like compounds, by learned potentials and a fit to DFT's volumes"}, "ground_state": {"method": "r²SCAN+U", "program": "dft", "energy_above_hull_meV_per_atom": 1}, "notes_on_the_results": {"notes": ["By their coarse meshes of k-points, the list's energies can be several meV off.", "The lowest orders that were compared lie within 1 meV per magnetic atom of each other, so in this method the crystal would order only below about 10 K, if at all, unless other pairs of spins couple more strongly.", "The magnetic order is undecided, since the lowest states are too close to rank with confidence. One of them has a net moment of 5.0 μB per formula unit, and the values are for another. Spins are opposed in 2/3 of the Mn–Mn pairs at 5.29 Å and in none at 7.35 Å. The spins form alternating (100) layers, 4.6 Å apart.", "This is the lowest state found from four collinear starts. The list's distances and energies, per Mn, are from rougher runs with fewer k-points, on the structure relaxed from parallel spins. With the full k-points, and relaxed only where that promised a gain, this state lies 0.4 meV per Mn below parallel spins. Relaxing this order promised next to no gain, so its structure is the one to which the parallel start relaxed. The gap depends on the order: in r²SCAN+U and on the same k-points, another state, with a net moment of 5.0 μB per formula unit, has a gap that is 0.13 eV narrower."]}}